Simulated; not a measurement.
{"formula": "LaLuO3", "space_group": "Pnma", "property": "relaxed structure and formation energy", "method": {"name": "r²SCAN", "program": "dft", "known_error": "On oxides and halides in our tests, it missed measured formation enthalpies by 0.07 eV per atom and volumes by 1% on average. Its competing phases and elements may have used one too. Put on one zero, their energies agreed within 0.13 meV per atom in nine of ten, but about one magnetic run in fifty ended in another state."}, "notes": ["A learned potential took the relaxation's first steps, and DFT finished it. No distortion of lower symmetry was looked for, except any that an order of spins or orbitals brings, so the crystal may be unstable against one.", "The hull is built from a list of measured and predicted phases of these elements, in the same method. Most of those were relaxed by a learned potential and then loosely by DFT, which in a few left the potential's cell as it was.", "A label such as O1 counts that element's sites, in the structure's order.", "The formation energy is relative to double hcp La, hcp Lu (ferromagnetic in r²SCAN, unlike the real metal; the moments lower that metal by about 25 meV per Lu atom) and O₂ molecules.", "Our list of phases has no other structure of this formula, so none was compared.", "The gap in r²SCAN is typically 20 to 30% too narrow, by our tests."], "structure": {"cell": {"a": 6.009, "b": 8.373, "c": 5.818}, "sites": [["La", "4c", 0.0491, 0.25, 0.4856], ["Lu", "4a", 0, 0, 0], ["O", "4c", 0.4498, 0.25, 0.62], ["O", "8d", 0.1963, 0.5637, 0.6947]], "relaxed_in": "r²SCAN", "before_relaxation": {"source": "a calculated one from the Materials Project", "space_group": "Pnma", "cell": {"a": 5.971, "b": 8.322, "c": 5.786}, "sites": [["La", "4c", 0.0488, 0.25, 0.486], ["Lu", "4a", 0, 0, 0], ["O", "4c", 0.4518, 0.25, 0.6167], ["O", "8d", 0.1971, 0.5618, 0.6955]]}}, "values": {"formation_energy_eV_per_atom": -3.783, "energy_above_hull_meV_per_atom": 0, "cohesive_energy_eV_per_atom": 7.14, "band_gap_eV": 4.65, "gap_is_direct": true, "least_direct_gap_eV": 4.65, "density_g_per_cm3": 8.21, "volume_Å3_per_atom": 14.63, "magnetic_order": "none", "dimensions_of_bonding": 3, "is_polar": false, "nearest_neighbours_Å": {"Lu–O": 2.2, "La–O": 2.37}, "neighbours": {"La": "8 O at 2.37 to 3.03 Å [1 more O at 3.57 Å]", "Lu": "6 O (2 at 2.20, 2 at 2.21 and 2 at 2.23 Å) [LuO₆ octahedron]", "O1": "2 Lu at 2.23 Å and 2 La at 2.37 and 2.53 Å", "O2": "2 Lu at 2.20 and 2.21 Å and 3 La (1 at 2.39, 1 at 2.76 and 1 at 3.03 Å)"}, "shortest_distances_of_other_pairs_Å": {"La–Lu": 3.42}, "lowest_mixture_of_other_formulas": [{"formula": "La2O3", "space_group": "P-3m1", "share_of_atoms": 0.5, "formation_energy_eV_per_atom": -3.683, "structure_is_from": "the Materials Project"}, {"formula": "Lu2O3", "space_group": "Ia-3", "share_of_atoms": 0.5, "formation_energy_eV_per_atom": -3.86, "structure_is_from": "the Materials Project"}], "energy_above_that_mixture_meV_per_atom": -12}, "measured": ["The measured optical gap is 5.6 eV, at an unstated temperature, on a single crystal, taken here to be of the form with space group Pnma (quoted by Liu et al., Applied Physics Letters, 2010).", "The measured lowest 4f–5d absorption of dilute Ce³⁺ in this crystal is 3.71 eV (assessed by Dorenbos, Journal of Materials Chemistry C, 2023).", "The measured Stokes shift of dilute Ce³⁺ in this crystal is 0.99 eV (assessed by Dorenbos, Journal of Materials Chemistry C, 2023).", "The measured higher 5d–4f emission band of dilute Ce³⁺ in this crystal is 2.72 eV, from the absorption and Stokes shift (assessed by Dorenbos, Journal of Materials Chemistry C, 2023).", "Measured: optical gap 5.6 eV (perovskite)."], "notes_on_the_results": {"notes": ["Through its 8 O, La shares faces with 2 Lu, edges with 4 La and 4 Lu, and corners with 6 La and 2 Lu. Through its 6 O, Lu shares faces with 2 La, edges with 4 La, and corners with 2 La and 6 Lu (Lu–O–Lu 140 to 143°).", "The relaxed crystal is itself among the listed phases, one from the Materials Project, and the Materials Project or the COD lists a sample in its space group.", "No moments survive from a start with parallel spins.", "The band gap is direct, at Γ."]}, "run_times": {"relaxation_and_ground_state": ["r²SCAN single point, 2 runs (20 atoms): 12 s (36 k-points, spin-polarised) and 17 s (144 k-points) on 4 vCPUs (AMD EPYC).", "r²SCAN relaxation (20 atoms, 36 k-points, 6 steps): 9 s on 16 vCPUs (AMD EPYC).", "r²SCAN single point with band energies (20 atoms, 36 k-points, bands at 72 k-points): 15 s on 16 vCPUs (AMD EPYC).", "r²SCAN single point with band energies (20 atoms, 36 k-points, bands at 4 k-points): 35 s on 4 vCPUs (Intel Xeon).", "Together these used 11 vCPU-minutes."]}}